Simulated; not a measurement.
{"formula": "CsK2At3", "space_group": "P-3m1", "property": "refractive index and optical absorption", "method": {"name": "r²SCAN+rVV10 by independent particles, moved to HSE06's gap, without excitons, local fields, phonons or spin–orbit coupling", "program": "dft", "known_error": "In our tests on 54 crystals with direct gaps over 1.2 eV, it missed the refractive index measured below the gap by 3% on average, while Abbe numbers were about a quarter too high, and absorption near the edge was often only half the measured."}, "notes": ["The onsets rest on HSE06's gap, which is too narrow in such halides, and leave out excitons, which lower a real edge and so take back part of that error. In our tests on five, that gap lay from 1.5 eV under the measured edge of absorption to 0.3 above it.", "The remaining notes are on the crystal's structure and ground state.", "Nearly all the compounds of At from which the hull is built are copies of like elements' compounds, so a missing competing phase is likelier than usual.", "Spin–orbit coupling, left out unless a result names it, is strong in At. In our r²SCAN tests it raised four astatides' formation energies by 0.2 eV per At atom, lowered KAtF₄'s by as much, and narrowed the astatides' gaps by up to 0.9 eV.", "The gap in r²SCAN+rVV10 is typically 20 to 30% too narrow, by our tests.", "With spin–orbit coupling a gap in r²SCAN+rVV10 is usually too narrow, so it needn't be nearer the real one than the gap without."], "caution": "Some of these results are doubtful; see the notes after them.", "structure": {"cell": {"a": 5.202, "c": 12.928}, "sites": [["Cs", "1a", 0, 0, 0], ["K", "2d", "1/3", "2/3", 0.3446], ["At", "1b", 0, 0, 0.5], ["At", "2d", "1/3", "2/3", 0.8102]], "relaxed_in": "r²SCAN+rVV10", "starting_structure": "a guess, made by putting other elements into another crystal's structure, with its cell estimated from like compounds, by learned potentials and a fit to DFT's volumes"}, "values": {"refractive_index_at_long_wavelengths": 1.81, "electronic_permittivity": 3.26, "refractive_index_at_589_nm": 1.86, "refractive_index_at_589_nm_by_polarisation": {"across c": 1.86, "along c": 1.87}, "birefringence_at_long_wavelengths": 0.006, "birefringence_at_589_nm": 0.008, "abbe_number": 20, "onset_of_direct_absorption_at_1_per_μm_eV": 3.98, "onset_above_band_gap_eV": 0.03, "onset_of_direct_absorption_at_10_per_μm_eV": 4.86, "direct_absorption_at_589_nm_per_μm": 0, "efficiency_of_an_ideal_solar_cell_0.5_μm_thick_by_direct_absorption_percent": 0.0}, "ground_state": {"method": "r²SCAN+rVV10", "program": "dft", "energy_above_hull_meV_per_atom": 19, "magnetic_order": "none"}, "notes_on_the_results": {"notes": ["Every transition is moved up by 0.41 eV, which makes the least direct gap 3.95 eV, as in HSE06. That is also its band gap.", "The transition across r²SCAN+rVV10's least direct gap, at Γ, is allowed: its Kane energy 2|p|²/m is 8.43 eV, as a mean over polarisations (8.3 across c and 8.8 along c). That is summed over the 3 transitions within about 0.03 eV of the lowest.", "The polarisations' onsets lie close together: their spread, from where one reaches 1 per μm to where all do, is 0.02 eV.", "Up to 11 eV, the mean ε₂, smoothed by 0.1 eV, has peaks of 5.2 at 6.6 eV and 4.8 at 8.1 eV.", "Spin–orbit coupling, which is left out, narrows the least direct gap by 0.91 eV, and may move the onsets by as much. A solar cell's efficiency could be far from this one."]}, "run_times": {"this_property": ["HSE06 single point with band energies (6 atoms, 36 k-points, bands at 3 k-points): 40 s on 16 vCPUs (Intel Xeon).", "r²SCAN+rVV10 single point with independent-particle optics, 2 runs (6 atoms, 81 k-points): 25 s (1 k-point for the optics, 22 empty bands) and 4.1 min (50 empty bands, k·p interpolation between the k-points) on 4 vCPUs (Intel Xeon).", "Together these used 29 vCPU-minutes."]}}